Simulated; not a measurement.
{"step": "CH2C(O)CHCHCHC* → CH2C(O)CCHCHC* + H*", "face": "Rh(211)", "about": "Part of a network of reactions for the thermal atomic layer deposition of Rh on itself. The slab was cut from the crystal at rev-vdW-DF2's lattice (a = 3.811 Å), and is 8.4 Å thick, with its lowest 50% of atoms held. It has (111) terraces three atoms wide, between (100) steps. In rev-vdW-DF2's tests of this slab with Cl, CO and an adatom, a finer k-mesh than the energies' moved an energy of adsorption by up to 0.02 eV (1.3%), a wider cell (where the site was the same) by 0.006 eV (0.4%), and more held layers by 0.03 eV (1.7%), where the percentages are of those energies' mean size. The clean slab has no moment in rev-vdW-DF2, but r²SCAN+rVV10 has a magnetic state that is 2 meV an atom lower, which isn't used.", "method": "Plane-wave PAW DFT in our DFT code. rev-vdW-DF2 made the structures and vibrations, from starts that learned potentials proposed, and r²SCAN+rVV10, optB88-vdW and RPBE are single points on those structures. optB88-vdW is close kin to rev-vdW-DF2, so their agreement shows little, and RPBE has no dispersion, so it binds large fragments too weakly. A star marks what is adsorbed. Each fragment is alone in its cell on a clean face, where a film that grows is crowded and rough. Energies are electronic, with no zero-point energy unless they say so. The slab is Rh72, with its lowest 36 atoms held, in a cell of 1.07 nm² by 25 Å, with a dipole correction. Its k-mesh is 2×2 shifted for structures and 3×3 for energies, which are extrapolated from a Gaussian smearing of 0.2 eV. Each energy had a search for lower electronic states. rev-vdW-DF2's also tested for a magnet, and the other methods have spin only where it found one. Wavenumbers are with the slab held still, so by the reduced mass the stretch of a bond to one of its atoms is too low, by up to about half where that atom is much the lighter. Reactants and products are each at their lowest found, and apart, from runs that aren't among those timed here. Atoms count as bonded within 1.22 times the sum of their covalent radii plus 0.1 Å, and hollows of different stacking aren't told apart.", "search": "The learned potential PET-MAD began 18 scans and 40 guesses with the bonds half made, and refined the lowest, which it also tried at 24 other places. Another learned potential climbed from 32 copies of the lowest tops. DFT tried 4 of the lowest paths, and a lower one may exist. Moves between sites and conformers are taken to be faster than the step. One calculator jumped between all these structures, which is the likely cause of any warning on its trajectory's energy.", "known_errors": ["Against 15 barriers of small molecules on Ru, Rh, Ir and NiAl, derived from measurements (three are those of functionals that match molecular beams, one of them RPBE), the mean absolute error was 0.41 eV (46% of the mean size) in rev-vdW-DF2, 0.50 (55%) in r²SCAN+rVV10, 0.35 (39%) in optB88-vdW and 0.16 (18%) in RPBE. On average rev-vdW-DF2 put the 7 from the gas 0.56 eV (77%) too low, the 5 splittings on the surface 0.29 eV (31%) too low and the 3 recombinations 0.28 eV (22%) too high. In rev-vdW-DF2, 29 differences between them of over 0.2 eV (0.87 on average) were 58% off, and 86% had the right sign. So rev-vdW-DF2 missed our pass mark (0.2 eV and 25%, with differences under 50% off and 85% right in sign). RPBE met it. Trends between faces are barely tested. No measured case had a halogen, a precursor or a large ligand, or was on Mo or a silicide.", "A random 162 steps were searched again on PET-MAD alone, about three times as hard and from another seed. In rev-vdW-DF2 its top was over 0.1 eV lower (about 14% of a typical barrier) in 24, and that much higher in 11. Only 10 of the lower ones were converged saddles that lead to the products, and those were at most 0.5 eV lower.", "As a test of the program alone, VASP made r²SCAN+rVV10 single points on the same structures for 1099 steps of smaller fragments without spin. Its barriers differed from our DFT code's by a mean 0.004 eV (0.6% of their mean size), and by at most 0.03."], "outcome": "The top is a saddle that was converged on DFT's forces, with a negative curvature along its mode. DFT relaxations from its two sides gave the structures before and after it. Those could stop at 0.05 eV/Å, so either may be a shelf and no true minimum.", "top_above_the_reactants_eV": {"rev-vdW-DF2": 0.87, "r²SCAN+rVV10": 0.86, "optB88-vdW": 0.96, "RPBE": 0.91, "range": "0.10 eV, 11% of their mean size (0.10 eV without RPBE)"}, "reaction_energy_eV": {"rev-vdW-DF2": -0.22, "r²SCAN+rVV10": -0.28, "optB88-vdW": -0.2, "RPBE": -0.03, "range": "0.25 eV, 137% of their mean size (0.08 eV without RPBE)", "signs": "too near zero to tell"}, "rates": {"about": "By transition-state theory, at kT/h over the highest in free energy of the top and the two sides, with no tunnelling, diffusion or count of equivalent paths. Where two fragments meet, a constant is per site, and is to be multiplied by both coverages. The adsorbate's atoms vibrate harmonically on a rigid slab, with imaginary modes and those under 50 cm⁻¹ raised to that, which understates the entropy of what is loosely bound.", "°C": [200, 300, 400], "forward": {"rev-vdW-DF2_zero_point_change_to_the_top_eV": -0.16, "rev-vdW-DF2_prefactor_over_the_top_at_300_°C_per_s": "1.1e+13", "log10_rate_constant_per_s": {"rev-vdW-DF2": [5.4, 6.8, 7.8], "r²SCAN+rVV10": [5.4, 6.8, 7.8], "optB88-vdW": [4.4, 6.0, 7.1], "RPBE": [4.9, 6.4, 7.5], "range": [1.0, 0.8, 0.7], "range_without_RPBE": [1.0, 0.8, 0.7]}}, "backward": {"rev-vdW-DF2_zero_point_change_to_the_top_eV": -0.02, "rev-vdW-DF2_prefactor_over_the_top_at_300_°C_per_s": "9.3e+12", "log10_rate_constant_per_s": {"rev-vdW-DF2": [1.6, 3.6, 5.0], "r²SCAN+rVV10": [0.9, 3.1, 4.6], "optB88-vdW": [0.7, 2.9, 4.4], "RPBE": [3.0, 4.8, 6.1], "range": [2.3, 1.9, 1.7], "range_without_RPBE": [0.9, 0.7, 0.6]}}}, "in_rev-vdW-DF2": {"apart": {"CH2C(O)CHCHCHC*": "C to 4 Rh; C to 1 Rh (×5); O to 1 Rh", "CH2C(O)CCHCHC*": "C to 3 Rh; C to 1 Rh (×3); C to 2 Rh; O to 1 Rh", "H*": "H to 2 Rh"}, "along_the_path": {"before": {"eV_against_the_top_on_the_structures_mesh": -0.88, "parting_C6–H7_Å": 1.1, "bonded": "C to 4 Rh; C to 1 Rh (×5); O to 1 Rh"}, "top": {"eV_against_the_top_on_the_structures_mesh": 0.0, "parting_C6–H7_Å": 1.67, "bonded": "C to 4 Rh; C to 1 Rh (×4); C to 3 Rh; H to 1 Rh; O to 1 Rh"}, "after": {"eV_against_the_top_on_the_structures_mesh": -0.41, "parting_C6–H7_Å": 2.85, "bonded": "C to 4 Rh; C to 1 Rh (×4); C to 3 Rh; H to 3 Rh; O to 1 Rh"}}, "at_the_top": {"bonds_to_the_slab_Å": {"C1–Rh(s)": [2.07, 2.12, 2.18, 2.18], "C2–Rh(s)": [2.3], "C4–Rh(s)": [2.21], "C6–Rh(s)": [2.02, 2.37, 2.51], "H7–Rh(s)": [1.62], "C8–Rh(s)": [2.17], "C9–Rh(s)": [2.17], "O12–Rh(s)": [2.02]}, "own_bonds_Å": {"C1–C2": 1.46, "C2–C4": 1.44, "C4–C6": 1.44, "C6–C8": 1.49, "C8–C9": 1.43, "C8–O12": 1.33}, "bader_charge_e": -0.93, "bader_charges_e": {"C1": -0.38, "C2": -0.05, "C4": -0.07, "C6": -0.16, "C8": 0.61, "C9": -0.11, "O12": -1.01}, "work_function_eV": {"clean": 5.15, "with_it": 4.83}, "d_band_centre_of_the_bonded_atoms_when_clean_eV": -1.73, "largest_move_of_a_slab_atom_Å": 0.22, "wavenumbers_cm-1": "774i 137 144 213 253 306 321 358 375 382 403 415 454 496 533 623 662 680 814 861 894 914 943 950 1118 1210 1254 1271 1340 1382 1422 1852 2988 3017 3033 3119", "structure_Å": "C1 0.00 0.00 0.18; C2 0.47 1.03 1.09; H3 -0.34 1.53 1.64; C4 1.75 1.49 1.54; H5 1.67 2.21 2.36; C6 3.11 1.19 1.16; H7 3.44 -0.41 0.82; C8 4.26 1.84 1.85; C9 4.16 3.22 2.24; H10 3.22 3.63 2.60; H11 5.06 3.69 2.63; O12 5.42 1.20 1.93; Rh(s) -0.79 1.31 -1.38; Rh(s) 1.28 -0.39 -1.39; Rh(s) -2.13 -0.44 0.02; Rh(s) -0.09 -2.11 0.04; Rh(s) 1.58 2.23 -0.53; Rh(s) 3.70 0.35 -0.58; Rh(s) 4.08 3.07 0.07; Rh(s) 6.19 1.26 0.06"}}, "run_times": ["a search for a fragment's poses with the learned potential PET-MAD (84 atoms): 574 s on 16 vCPUs (AMD EPYC).", "a search for a step's saddles with the learned potential PET-MAD (84 atoms): 418 s on 16 vCPUs (Intel Xeon).", "rev-vdW-DF2 search for a saddle and its ends in our DFT code, with the learned potential PET-MAD choosing the steps, 2 runs (84 atoms): 394 to 879 s each on 16 vCPUs (AMD EPYC).", "rev-vdW-DF2 relaxation of a slab in our DFT code (72 atoms): 34 s on 16 vCPUs (AMD EPYC).", "rev-vdW-DF2 single point on a slab in our DFT code, with a search for lower electronic states, 3 runs (72 to 84 atoms): 25 to 646 s each on 16 vCPUs (AMD EPYC, Intel Xeon).", "r²SCAN+rVV10 single point on a slab in our DFT code, with a search for lower electronic states, 2 runs (72 to 84 atoms): 122 to 392 s each on 16 vCPUs (AMD EPYC, Intel Xeon).", "optB88-vdW single point on a slab in our DFT code, with a search for lower electronic states, 2 runs (72 to 84 atoms): 38 to 213 s each on 16 vCPUs (AMD EPYC, Intel Xeon).", "RPBE single point on a slab in our DFT code, with a search for lower electronic states, 2 runs (72 to 84 atoms): 29 to 71 s each on 16 vCPUs (AMD EPYC).", "searches for saddles and their ends with a learned potential, and not DFT (84 atoms): 11 s on one shared H100.", "rev-vdW-DF2 force constants of an adsorbate by finite differences in our DFT code, 2 runs (84 atoms): 1,249 to 2,857 s each on 16 vCPUs (Intel Xeon)."]}